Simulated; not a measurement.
{"material": "amorphous Si₆₀Al₂₉Zr₁₁ oxide", "family": "silicate glasses and oxynitrides", "design": {"base": "Si", "second": "Zr", "second_percent": 11, "third": "Al", "third_percent": 29, "fourth": null, "fourth_percent": 0, "nitrogen": 0}, "nominal_atomic_percent": {"Al": 10.16, "O": 64.97, "Si": 21.02, "Zr": 3.85}, "method": "One cell of this glass, which learned potentials quenched from the melt and DFT then relaxed. One cell's values scatter about the glass's. Springs kept the hot anions from pairing. So fast a quench leaves more disorder than a real glass has, and the composition may really crystallise or unmix. VASP then calculated the cells in r²SCAN+rVV10 at one k-point, without spin. A cell counts as relaxed if no force is over 0.15 eV/Å. A learned potential proposes how the ions follow a strain or a field, and directions in which it slides are pinned. That can leave one cell's modulus a fifth too high. The moduli are Voigt's averages, an upper bound. Neighbours are counted within 1.32 times the cation's usual distance to its three nearest anions, and their means are over the cations. The mean bond length averages each kind of bond's median. The formation energy is from the elements' crystals and molecules, whose runs had their own cutoff and k-meshes, with no correction. The electrons' responses are plain r²SCAN's. The spectrum is of independent electrons on a finer mesh, with the empty bands raised by HSE06's shift. Tauc's line is fitted where α is 30,000 to 200,000 per cm, and no gap is given where it ends well below the cells' lowest transitions. The index is at 633 nm, from ε∞ in a finite field, with that spectrum's dispersion.", "check_against_measurements": {"summary": "Against measurements on dense films and bulk glasses of oxides and oxynitrides, this method's mean error, and its root-mean-square error in a change, were: density 1% low and 5% (45 cases); Young's modulus 18% low and 21% (29 cases); index 1% high and 3% (34 cases); dielectric constant κ 3% low and 37% (76 cases); Tauc gap 13% low and 23% (31 cases, and 1 with no value). Over amorphous materials of all sorts, they were 1% high and 2% for 50 bond lengths, and 1% high and 13% for 53 coordination numbers. No formation energy or thermal conductivity was compared.", "properties": {"density": {"bar": "met", "least_change_taken_as_resolved": "12%"}, "Young's modulus": {"bar": "missed, with an error in a change of 21% (23% among films), against a bar of 11% and 64% for predicting no change", "least_change_taken_as_resolved": "26%"}, "refractive index": {"bar": "missed, with an error in a change of 4.1% among films, against a bar of 3.5% and 19% for predicting no change", "least_change_taken_as_resolved": "7%"}, "dielectric constant κ": {"bar": "missed, with an error in a change of 37% (45% among films), against a bar of 15% and 90% for predicting no change", "least_change_taken_as_resolved": "57%"}, "Tauc gap": {"bar": "missed, with an error in a change of 23%, against a bar of 9% and 39% for predicting no change", "least_change_taken_as_resolved": "26%"}, "mean bond length": {"bar": "missed, with an error in a change of 2.7% among films, against a bar of 2% and 22% for predicting no change", "least_change_taken_as_resolved": "4%"}, "mean coordination number": {"bar": "missed, with an error in a change of 13% (15% among films), against a bar of 10% and 69% for predicting no change", "least_change_taken_as_resolved": "17%"}}}, "atoms_in_the_cell": {"Al": 10, "O": 65, "Si": 21, "Zr": 4}, "density_g_per_cm3": 2.727, "youngs_modulus_gpa": 68.262, "mean_coordination": 4.143, "mean_bond_length_angstrom": 1.718, "formation_energy_ev_per_atom": -3.021, "static_dielectric_constant": 6.388, "refractive_index": 1.591, "tauc_gap_ev": 5.594, "bulk_modulus_gpa": 41.743, "shear_modulus_gpa": 27.806, "electronic_dielectric_constant": 2.492, "hse06_gap_between_levels_at_gamma_ev": 5.724, "failures": [], "structure_from_the_learned_potential": {"cubic_cell_side_angstrom": 11.194, "positions_angstrom": {"Al": [[8.996, 9.111, 11.087], [7.941, 1.351, 6.85], [1.503, 0.762, 5.073], [3.095, 5.477, 8.679], [7.733, 8.084, 8.875], [9.817, 6.024, 9.225], [2.477, 9.494, 6.288], [6.48, 1.892, 9.531], [4.787, 8.888, 1.333], [2.33, 9.215, 3.377]], "O": [[6.831, 6.255, 9.145], [5.007, 5.28, 2.567], [4.886, 7.325, 0.666], [10.857, 7.265, 9.86], [10.16, 4.243, 4.312], [0.868, 8.082, 3.18], [9.923, 0.116, 7.735], [6.403, 4.3, 4.584], [1.459, 1.822, 3.684], [1.694, 4.948, 4.7], [6.392, 9.04, 8.373], [4.648, 6.291, 4.896], [6.828, 3.56, 9.203], [7.768, 10.971, 6.11], [11.092, 0.201, 5.448], [0.406, 3.024, 6.268], [3.102, 1.115, 1.694], [1.463, 9.937, 1.817], [10.229, 9.038, 6.53], [9.014, 7.074, 7.985], [4.957, 1.339, 8.835], [9.323, 1.936, 0.582], [3.877, 8.895, 2.793], [9.029, 2.481, 6.101], [0.618, 1.155, 1.104], [1.248, 10.162, 7.317], [8.355, 10.795, 10.98], [8.855, 5.416, 10.545], [4.597, 4.978, 9.261], [9.002, 9.41, 9.249], [7.912, 0.968, 8.717], [0.976, 5.694, 2.138], [1.792, 3.357, 1.501], [8.279, 7.555, 5.652], [3.398, 5.216, 0.66], [10.77, 6.55, 5.919], [6.35, 5.332, 0.398], [2.072, 3.964, 8.622], [7.831, 7.765, 10.734], [6.124, 10.977, 3.941], [7.795, 9.287, 3.879], [2.303, 6.878, 9.316], [6.474, 2.228, 6.474], [6.06, 4.814, 7.032], [6.867, 6.778, 3.568], [5.842, 9.135, 5.794], [2.996, 5.61, 6.915], [0.218, 2.769, 10.274], [10.499, 0.343, 10.104], [2.256, 0.517, 9.718], [4.108, 9.921, 0.091], [10.772, 4.746, 8.606], [9.521, 7.057, 3.365], [4.597, 7.45, 7.297], [1.073, 5.178, 10.798], [3.931, 9.957, 7.332], [4.227, 3.399, 5.748], [10.23, 8.89, 1.089], [2.475, 1.461, 6.43], [6.719, 1.594, 0.042], [6.445, 9.467, 1.58], [2.673, 7.926, 5.585], [1.4, 7.783, 0.499], [7.935, 0.388, 2.196], [2.305, 10.368, 4.74]], "Si": [[5.764, 5.636, 3.929], [4.889, 5.805, 1.048], [0.7, 4.048, 9.478], [10.243, 3.249, 5.525], [10.757, 1.568, 11.123], [3.723, 6.802, 6.073], [1.751, 1.888, 2.118], [9.168, 11.088, 9.198], [6.053, 4.828, 8.636], [7.438, 6.108, 10.708], [9.674, 7.537, 6.5], [5.819, 3.59, 5.954], [7.003, 10.383, 2.713], [1.889, 4.89, 1.136], [8.188, 7.559, 4.034], [5.249, 8.919, 7.287], [8.02, 0.954, 0.673], [1.122, 6.925, 10.365], [10.917, 10.488, 6.759], [6.871, 10.155, 5.131], [0.52, 8.593, 1.641]], "Zr": [[3.32, 0.665, 8.117], [2.587, 10.975, 0.341], [0.098, 5.983, 3.976], [2.311, 3.775, 6.093]]}}, "structure_relaxed_by_dft": {"cubic_cell_side_angstrom": 11.131, "positions_angstrom": {"Al": [[8.891, 9.07, 11.075], [7.91, 1.333, 6.864], [1.481, 0.755, 5.054], [3.096, 5.407, 8.603], [7.66, 8.03, 8.859], [9.779, 5.987, 9.151], [2.429, 9.429, 6.268], [6.459, 1.91, 9.537], [4.792, 8.833, 1.309], [2.338, 9.139, 3.375]], "O": [[6.794, 6.22, 9.11], [4.923, 5.213, 2.549], [4.924, 7.272, 0.645], [10.838, 7.239, 9.717], [10.065, 4.245, 4.289], [0.887, 8.003, 3.167], [9.83, 0.131, 7.705], [6.428, 4.276, 4.521], [1.51, 1.844, 3.692], [1.709, 4.95, 4.589], [6.325, 9.003, 8.371], [4.662, 6.258, 4.871], [6.866, 3.55, 9.15], [7.717, 10.894, 6.118], [10.992, 0.215, 5.395], [0.421, 3.009, 6.194], [3.133, 1.089, 1.689], [1.459, 9.88, 1.842], [10.041, 9.013, 6.437], [8.935, 7.037, 7.943], [4.94, 1.388, 8.824], [9.295, 1.96, 0.61], [3.878, 8.837, 2.763], [8.981, 2.498, 6.145], [0.641, 1.156, 1.131], [1.162, 10.055, 7.264], [8.303, 10.766, 10.965], [8.846, 5.397, 10.499], [4.589, 4.892, 9.193], [8.921, 9.354, 9.237], [7.849, 0.97, 8.72], [0.877, 5.66, 2.057], [1.836, 3.349, 1.496], [8.172, 7.428, 5.603], [3.354, 5.232, 0.613], [10.712, 6.53, 5.893], [6.332, 5.245, 0.42], [2.078, 3.9, 8.559], [7.762, 7.711, 10.725], [6.064, 10.945, 3.945], [7.729, 9.243, 3.885], [2.347, 6.838, 9.23], [6.444, 2.186, 6.423], [6.056, 4.778, 6.966], [6.811, 6.747, 3.452], [5.768, 9.085, 5.788], [2.981, 5.531, 6.839], [0.238, 2.748, 10.224], [10.453, 0.325, 10.076], [2.221, 0.52, 9.68], [4.109, 9.843, 0.05], [10.695, 4.687, 8.513], [9.465, 7.064, 3.317], [4.552, 7.385, 7.281], [1.062, 5.157, 10.689], [3.866, 9.903, 7.33], [4.241, 3.367, 5.622], [10.166, 8.833, 1.087], [2.466, 1.449, 6.396], [6.675, 1.637, 0.116], [6.432, 9.455, 1.569], [2.657, 7.873, 5.539], [1.409, 7.765, 0.464], [7.93, 0.418, 2.25], [2.281, 10.304, 4.723]], "Si": [[5.74, 5.592, 3.872], [4.861, 5.749, 1.028], [0.696, 4.008, 9.392], [10.168, 3.255, 5.505], [10.719, 1.558, 11.083], [3.707, 6.745, 6.03], [1.793, 1.885, 2.119], [9.102, 11.028, 9.188], [6.052, 4.789, 8.572], [7.41, 6.051, 10.677], [9.569, 7.483, 6.452], [5.827, 3.554, 5.88], [6.968, 10.357, 2.729], [1.854, 4.873, 1.098], [8.113, 7.519, 3.986], [5.183, 8.866, 7.288], [7.986, 0.993, 0.728], [1.149, 6.902, 10.262], [10.786, 10.427, 6.698], [6.798, 10.108, 5.136], [0.519, 8.537, 1.633]], "Zr": [[3.312, 0.705, 8.103], [2.581, 10.883, 0.349], [0.086, 5.971, 3.933], [2.328, 3.729, 5.95]]}}, "run_times": ["melt and quench on the learned potential PET-MAD-S 1.6 (with VASP's single points, to correct its pressure), 6 runs (97 to 100 atoms): 4,078 to 9,006 s each on 4 vCPUs (AMD EPYC, Intel Xeon).", "r²SCAN+rVV10 relaxation in VASP, 6 runs (97 to 100 atoms): 207 to 566 s each on 16 vCPUs (AMD EPYC, Intel Xeon).", "r²SCAN response to a field in VASP, 4 runs (100 atoms): 680 to 2,068 s each on 16 vCPUs (AMD EPYC, Intel Xeon).", "r²SCAN+rVV10 force constants in VASP, 4 runs (100 atoms): 500 to 614 s each on 16 vCPUs (AMD EPYC).", "r²SCAN+rVV10 elastic constants in VASP, 6 runs (97 to 100 atoms): 611 to 1,380 s each on 16 vCPUs (AMD EPYC, Intel Xeon).", "HSE06 levels in VASP, 4 runs (100 atoms): 140 to 184 s each on 16 vCPUs (AMD EPYC, Intel Xeon).", "r²SCAN optical spectrum in VASP, 4 runs (100 atoms): 410 to 607 s each on 16 vCPUs (AMD EPYC)."]}